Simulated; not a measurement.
{"step": "TiCpCl3* → TiCpCl2* + Cl*", "covered_by": "N(CH3)2*, 5 in the cell, or 3.7 a nm²", "abbreviations": {"Cp": "cyclopentadienyl, C5H5"}, "face": "C54-TiSi₂(111)", "about": "Part of a network of reactions for the thermal atomic layer deposition of TiSi2 on itself. The slab was cut from the crystal at rev-vdW-DF2's lattice (a = 4.805, b = 8.267, c = 8.541 Å), and is 6.9 Å thick, with its lowest 42% of atoms held and Si outermost. In rev-vdW-DF2 it had the lowest surface energy of 26 endings of 9 low-index faces that aren't polar, each in its smallest cell, at chemical potentials midway between those of the film's equilibria with its two neighbouring solids. In rev-vdW-DF2's tests of this slab with Cl, CO and an adatom, a finer k-mesh than the energies' moved an energy of adsorption by up to 0.01 eV (1.1%), a wider cell (where the site was the same) by 0.006 eV (0.5%), and more held layers by 0.04 eV (3.5%), where the percentages are of those energies' mean size. The film is taken to be this form of the crystal, though it may grow in another, or be amorphous.", "method": "Plane-wave PAW DFT in our DFT code. rev-vdW-DF2 made the structures and vibrations, from starts that learned potentials proposed, and r²SCAN+rVV10, optB88-vdW and RPBE are single points on those structures. optB88-vdW is close kin to rev-vdW-DF2, so their agreement shows little. RPBE has no dispersion, so it binds large fragments too weakly, to the slab and to each other. A star marks what is adsorbed. Energies are electronic, with no zero-point energy unless they say so. PET-MAD ran with D3 dispersion. The slab is Ti24Si48, with its lowest 30 atoms held, in a cell of 1.36 nm² by 27.5 Å, with a dipole correction. Its k-mesh is 2×2 shifted for structures and 3×3 for energies, which are extrapolated from a Gaussian smearing of 0.2 eV. Each energy had a search for lower electronic states. rev-vdW-DF2's also tested for a magnet, and the other methods have spin only where it found one. In a bond or a structure the slab's atoms are marked (s) and the layer's (l), and z is from the slab's highest atom under the layer alone. Atoms count as bonded within 1.22 times the sum of their covalent radii plus 0.1 Å, and hollows of different stacking aren't told apart. Wavenumbers are with the slab held still, so by the reduced mass the stretch of a bond to one of its atoms is too low, by up to about half where that atom is much the lighter. The layer is held still too, so the stretch of a heavy atom's bond to one of its light atoms can be several times too low. The layer's copies are spectators, and whatever the equation names is added to them. Every structure has that same count, which stay whole on the slab but are arranged anew, and its energy is taken against the layer alone, as its own search arranged it, which needn't be the lowest way. What is added can squeeze the spectators into the rest of a small cell, which can cost more than on a wide face at this coverage. Only a metal atom that is added, bare or in a complex, may bond to spectators, and not if one of its ligands is their like. Any other bond to one counts as another species, and so as another step. Whether such a layer would form, or last at a process's temperature, isn't tested here. Each reactant and product is at its lowest found, in a cell of its own with the whole layer. But TiCpCl3* was sought by landing the free molecule, so a lower form may lie behind a barrier. A path may pass through such a form, and the values still count from the given one.", "the_layer_alone_in_rev-vdW-DF2": {"copies_by_their_bonds": {"N to 1 Si and 1 Ti": 3, "N to 1 Si": 2}}, "search": "The learned potential PET-MAD began 18 scans and 40 guesses with the bonds half made, tried tops in 128 further arrangements of the spectators, and refined the lowest. DFT tried 3 of its lowest paths, and a lower one may exist. Moves between sites, of the spectators too, are taken to be faster than the step.", "known_errors": ["Against 15 barriers of small molecules on Ru, Rh, Ir and NiAl, derived from measurements (three are those of functionals that match molecular beams, one of them RPBE), the mean absolute error was 0.41 eV (46% of the mean size) in rev-vdW-DF2, 0.50 (55%) in r²SCAN+rVV10, 0.35 (39%) in optB88-vdW and 0.16 (18%) in RPBE. On average rev-vdW-DF2 put the 7 from the gas 0.56 eV (77%) too low, the 5 splittings on the surface 0.29 eV (31%) too low and the 3 recombinations 0.28 eV (22%) too high. In rev-vdW-DF2, 29 differences between them of over 0.2 eV (0.87 on average) were 58% off, and 86% had the right sign. So rev-vdW-DF2 missed our pass mark (0.2 eV and 25%, with differences under 50% off and 85% right in sign). RPBE met it. Trends between faces are barely tested. No measured case had a halogen, a precursor or a large ligand, or was on Mo or a silicide.", "In all 26 whole reactions that were checked against tabulated enthalpies (of metal halides, carbonyls and RuO₄), all four methods put the way from the gaseous precursor to the film too far uphill, by a mean 1.6 to 1.9 eV a molecule (47% to 57% of the mean size). Their spread doesn't show this error, and how it's shared among the steps is unknown.", "That check is of clean faces. Among spectators only two values were checked, water's binding among O on Ru and CO's barrier to burning among O on Rh (with 0.44 of a layer, against the measured 0.5), and the mean absolute error was 0.18 eV (20% of the mean size) in rev-vdW-DF2, 0.33 (37%) in r²SCAN+rVV10, 0.18 (21%) in optB88-vdW and 0.27 (30%) in RPBE. These are too few for a pass.", "A lower arrangement may exist. A fragment that is no step's reactant has seldom had such a start.", "Of 161 random states and tops on covered faces, a search twice as long from another seed found one lower by over 0.1 eV for 29 (18%), by 1.12 eV at most, and only a higher one for 25. It found one for 1 of the 2 that had none.", "In 14 random cases with no spin in the narrower cells, VASP's r²SCAN+rVV10 gave the saddles' heights over their two ends within 0.008 eV of this program's on average (1.0% of their mean size), and 0.04 eV at worst."], "outcome": "The top is a saddle that was converged on DFT's forces, with a negative curvature along its mode. DFT relaxations from its two sides gave the structures before and after it. Those could stop at 0.05 eV/Å, so either may be a shelf and no true minimum.", "top_above_the_reactants_eV": {"covered": {"rev-vdW-DF2": 1.27, "r²SCAN+rVV10": 1.18, "optB88-vdW": 1.26, "RPBE": 1.41, "range": "0.23 eV, 18% of their mean size (0.09 eV without RPBE)"}}, "top_above_the_free_molecule_eV": {"covered": {"rev-vdW-DF2": 0.64, "r²SCAN+rVV10": 0.48, "optB88-vdW": 0.41, "RPBE": 1.56, "range": "1.15 eV, 149% of their mean size (0.23 eV without RPBE)", "signs": "agree"}}, "rates": {"about": "By transition-state theory, at kT/h over the highest in free energy of the top and the two sides, with no tunnelling, diffusion or count of equivalent paths. Where two fragments meet, a constant is per site, and is to be multiplied by both coverages. The adsorbate's atoms vibrate harmonically on a rigid slab, with imaginary modes and those under 50 cm⁻¹ raised to that, which understates the entropy of what is loosely bound. They leave out the layer's own vibrations and the entropy of its arrangements. The products apart have no energy here, so no rise to them is counted.", "°C": [200, 300, 400], "forward": {"rev-vdW-DF2_zero_point_change_to_the_top_eV": -0.02, "rev-vdW-DF2_prefactor_over_the_top_at_300_°C_per_s": "5.1e+12", "log10_rate_constant_per_s": {"rev-vdW-DF2": [-0.6, 1.7, 3.4], "r²SCAN+rVV10": [0.3, 2.5, 4.0], "optB88-vdW": [-0.5, 1.8, 3.5], "RPBE": [-2.1, 0.5, 2.3], "range": [2.4, 2.0, 1.7], "range_without_RPBE": [0.9, 0.8, 0.6]}}, "from_the_gas": {"about": "Of an ideal gas that is trapped at every collision, and then either leaves or takes this step, on 15 sites a nm². It assumes a free way to where the path begins, which may be a ready hole in the layer, so the real chance may be orders of magnitude lower.", "collisions_per_site_and_s_at_10_Pa": [5500.0, 5000.0, 4600.0], "log10_chance_per_collision_if_the_way_in_is_free": {"rev-vdW-DF2": [-11.1, -9.8, -8.8], "r²SCAN+rVV10": [-9.5, -8.4, -7.6], "optB88-vdW": [-8.7, -7.7, -7.0], "RPBE": [-21.0, -17.9, -15.7], "range": [12.3, 10.2, 8.7], "range_without_RPBE": [2.4, 2.1, 1.8]}}}, "in_rev-vdW-DF2": {"apart": {"TiCpCl3*": "it lies clear of the slab", "Cl*": "Cl to 1 Si"}, "along_the_path": {"before": {"eV_against_the_top_on_the_structures_mesh": -1.12, "parting_Ti1–Cl14_Å": 2.28, "bonded": "no bond to the slab"}, "top": {"eV_against_the_top_on_the_structures_mesh": 0.0, "parting_Ti1–Cl14_Å": 3.83, "bonded": "Cl to 1 Si"}, "after": {"eV_against_the_top_on_the_structures_mesh": -0.01, "parting_Ti1–Cl14_Å": 4.2, "bonded": "Cl to 1 Si and 1 Ti"}}, "at_the_top": {"bonds_to_the_slab_Å": {"Cl14–Si(s)": [2.23]}, "own_bonds_Å": {"Ti1–C2": 2.33, "Ti1–C4": 2.33, "C2–C4": 1.42, "Ti1–C6": 2.36, "C4–C6": 1.42, "Ti1–C8": 2.36, "C6–C8": 1.42, "Ti1–C10": 2.33, "C2–C10": 1.42, "C8–C10": 1.42, "Ti1–Cl12": 2.26, "Ti1–Cl13": 2.25}, "bader_charge_e": -0.83, "bader_charges_e": {"Ti1": 1.59, "C2": -0.14, "C4": -0.16, "C6": -0.14, "C8": -0.13, "C10": -0.16, "Cl12": -0.64, "Cl13": -0.62, "Cl14": -0.73}, "work_function_eV": {"the_layer_alone": 3.29, "with_it": 3.75}, "moment_of_the_cell_μB": 1.12, "wavenumbers_cm-1": "20i 28 31 34 41 48 52 66 90 104 111 112 225 279 294 311 416 430 595 597 783 787 796 830 831 877 886 1006 1007 1053 1056 1121 1249 1352 1359 1423 1424 3129 3133 3144 3148 3157", "to_the_nearest_spectators_Å": ["Cl14–H(l) 2.64", "Cl14–H(l) 2.86", "Cl12–H(l) 2.86"], "structure_Å": "Ti1 0.00 0.00 5.30; C2 2.16 -0.28 6.11; H3 2.70 0.60 6.45; C4 2.14 -0.77 4.78; H5 2.67 -0.36 3.92; C6 1.28 -1.90 4.76; H7 1.00 -2.47 3.87; C8 0.76 -2.10 6.06; H9 0.04 -2.85 6.35; C10 1.30 -1.08 6.90; H11 1.08 -0.95 7.96; Cl12 -2.00 -0.79 4.62; Cl13 -0.01 2.21 5.72; Cl14 0.88 -0.11 1.58; Si(s) 0.03 -0.94 -0.31; H(l) 1.10 2.43 2.25; H(l) 2.38 -2.50 1.10; H(l) -2.26 -2.24 2.16"}}, "notes": ["The two faces' tops are bound in unlike ways, so their difference includes a change of path.", "In RPBE the reactant lies above the free molecule at this structure, so barriers and rates from that state mean little there."], "run_times": ["a search for a fragment's layers with the learned potential PET-MAD (180 atoms): 5,243 s on 16 vCPUs (AMD EPYC).", "anneals by molecular dynamics, and relaxations with a learned potential, and not DFT (117 atoms): 127 s on one shared H100.", "relaxations with a learned potential, and not DFT (117 atoms): 2 s on one shared H100.", "rev-vdW-DF2 relaxation of a slab in our DFT code, 5 runs (117 atoms): 136 to 498 s each on 16 vCPUs (AMD EPYC, Intel Xeon).", "rev-vdW-DF2 single point on a slab in our DFT code, with a search for lower electronic states, 3 runs (117 atoms): 24 to 427 s each on 16 vCPUs (AMD EPYC, Intel Xeon).", "a search for a fragment's poses with the learned potential PET-MAD (86 atoms): 881 s on 16 vCPUs (AMD EPYC).", "a search for a step's saddles with the learned potential PET-MAD, 2 runs (86 to 131 atoms): 1,390 to 4,317 s each on 16 vCPUs (AMD EPYC).", "a search for a fragment's poses among spectators with the learned potential PET-MAD (131 atoms): 425 s on 16 vCPUs (Intel Xeon).", "rev-vdW-DF2 search for a saddle and its ends in our DFT code, with the learned potential PET-MAD choosing the steps (131 atoms): 1,811 s on 16 vCPUs (AMD EPYC).", "r²SCAN+rVV10 single point on a slab in our DFT code, with a search for lower electronic states (117 atoms): 289 s on 16 vCPUs (Intel Xeon).", "optB88-vdW single point on a slab in our DFT code, with a search for lower electronic states (117 atoms): 151 s on 16 vCPUs (Intel Xeon).", "RPBE single point on a slab in our DFT code, with a search for lower electronic states (117 atoms): 59 s on 16 vCPUs (Intel Xeon).", "rev-vdW-DF2 single point on a slab in our DFT code, with a search for lower electronic states (131 atoms): 421 s on 32 vCPUs (Intel Xeon).", "r²SCAN+rVV10 single point on a slab in our DFT code, with a search for lower electronic states (131 atoms): 465 s on 32 vCPUs (Intel Xeon).", "optB88-vdW single point on a slab in our DFT code, with a search for lower electronic states (131 atoms): 442 s on 32 vCPUs (Intel Xeon).", "RPBE single point on a slab in our DFT code, with a search for lower electronic states (131 atoms): 111 s on 32 vCPUs (AMD EPYC).", "rev-vdW-DF2 force constants of an adsorbate by finite differences in our DFT code, 3 runs (131 atoms): 834 to 1,456 s each on 16 vCPUs (AMD EPYC, Intel Xeon)."]}